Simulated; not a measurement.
{"formula": "C12H6N4O2S", "space_group": "P-1", "property": "band gap", "method": {"name": "HSE06, without phonons or spin–orbit coupling, but for the values that name the coupling", "program": "dft", "known_error": ""}, "notes": ["Coordinates of k are in the reciprocal axes of the conventional cell."], "values": {"band_gap_eV": 2.34, "gap_type": "indirect, but nearly direct", "valence_top_at": "zone-boundary point k = (0.5, 0, 0)", "conduction_bottom_at": "zone-boundary point k = (0.5, 0.5, 0.5)", "least_direct_gap_eV": 2.37, "least_direct_gap_at": "zone-boundary point k = (0.5, 0.5, 0.5)", "band_gap_with_spin_orbit_eV": 2.34}, "structure": {"cell": {"a": 5.013, "b": 8.724, "c": 12.353, "alpha": 71.47, "beta": 87.76, "gamma": 87.41}, "sites": [["C", "2i", 0.0483, 0.2538, 0.048], ["C", "2i", 0.069, 0.025, 0.2605], ["C", "2i", 0.0774, 0.9064, 0.3773], ["C", "2i", 0.0902, 0.6987, 0.597], ["C", "2i", 0.0977, 0.3243, 0.4746], ["C", "2i", 0.1049, 0.2198, 0.5867], ["C", "2i", 0.1179, 0.9875, 0.8184], ["C", "2i", 0.1277, 0.8707, 0.9261], ["C", "2i", 0.2321, 0.2535, 0.13], ["C", "2i", 0.2693, 0.8227, 0.5529], ["C", "2i", 0.2783, 0.2446, 0.6691], ["C", "2i", 0.2828, 0.126, 0.7882], ["H", "2i", 0.0499, 0.3473, 0.9658], ["H", "2i", 0.1022, 0.6218, 0.6849], ["H", "2i", 0.2384, 0.421, 0.4467], ["H", "2i", 0.2716, 0.8811, 0.9865], ["H", "2i", 0.3775, 0.3475, 0.1119], ["H", "2i", 0.4251, 0.8432, 0.6053], ["O", "2i", 0.1633, 0.6597, 0.2229], ["O", "2i", 0.4229, 0.467, 0.8262], ["N", "2i", 0.2438, 0.1433, 0.2333], ["N", "2i", 0.2636, 0.9241, 0.4461], ["N", "2i", 0.4265, 0.3673, 0.6541], ["N", "2i", 0.4333, 0.1656, 0.8566], ["S", "2i", 0.4499, 0.6524, 0.2177]], "relaxed_in": "r²SCAN+rVV10", "starting_structure": "a measured one from the Crystallography Open Database"}, "ground_state": {"method": "r²SCAN+rVV10", "program": "dft", "energy_above_hull_meV_per_atom": 295, "band_gap_eV": 1.61, "magnetic_order": "none"}, "notes_on_the_results": {"notes": ["Spin–orbit coupling doesn't change the gap in r²SCAN on this structure, and so is taken not to change HSE06's."]}, "run_times": {"this_property": ["HSE06 single point with band energies (50 atoms, 24 k-points, bands at 5 k-points): 90 s on 32 vCPUs (Intel Xeon).", "r²SCAN single point, 2 runs (50 atoms): 8 s (24 k-points) and 23 s (96 k-points) on 16 vCPUs (AMD EPYC).", "r²SCAN single point with band energies, 3 runs (50 atoms, 24 k-points): from 15 s (bands at 45 k-points) to 26 s (bands at 110 k-points) on 16 vCPUs (AMD EPYC), summing to 58 s.", "r²SCAN+SOC single point with band energies (50 atoms, 24 k-points, with a search for the band edges over many further k-points): 33 s on 16 vCPUs (AMD EPYC).", "Together these used 81 vCPU-minutes.", "Of these, the runs added for a study of the band edges with spin–orbit coupling (methods run: r²SCAN, r²SCAN+SOC) used 33 vCPU-minutes.", "A calculation may also rest on runs that weren't added for it."]}}